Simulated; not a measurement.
{"formula": "Li(NH3)BH4", "space_group": "Pnma", "property": "point defect", "of": {"defect": "P on N's site"}, "method": {"name": "r²SCAN+rVV10 supercell at one k-point, searched from several starting structures in PBEsol, corrected for its size, and set against HSE06's band edges", "program": "VASP 6.6.1, with our DFT code for the band edges and the permittivity, and pydefect 0.10.1 for the correction", "known_error": "This sort of defect wasn't checked systematically, but donors' levels deeper than 0.1 eV were 0.4 eV from measured ones on average, and anion vacancies' 0.6 eV; formation energies were 0.5 eV off for Schottky and Frenkel pairs, nearly all in halides, and a like calculation of neutral oxygen vacancies was 0.8 eV off."}, "notes": ["Charges from +2 to −2 were calculated, in a supercell of 160 atoms whose images lie 10.5 Å apart. There, at one mean-value k-point, away from Γ, VASP relaxed 16 defect structures with PBEsol, and then, with r²SCAN+rVV10, the best at each charge that the defect held. A relaxation stops, often at its first step in the second functional, once it is predicted to gain under 4 meV more in the first or 8 meV in the second, and that gain is counted. One that runs out of steps may have up to 50 meV left. The size correction (after Kumagai and Oba) uses a static permittivity of 3.2 to 8.5 by axis.", "An electron that might trap itself beside it wasn't sought. Only the nearest neighbours are listed, so longer bonds may be left out.", "The remaining notes are on the crystal's structure and ground state.", "The gap in r²SCAN+rVV10 is typically 20 to 30% too narrow, by our tests."], "caution": "Some of these results are doubtful; see the notes after them.", "structure": {"cell": {"a": 5.673, "b": 4.392, "c": 14.001}, "sites": [["Li", "4c", 0.1235, 0.25, 0.0737], ["B", "4c", 0.0785, 0.25, 0.8998], ["N", "4c", 0.4235, 0.25, 0.15], ["H", "4c", 0.2629, 0.25, 0.9454], ["H", "4c", 0.3876, 0.25, 0.2212], ["H", "4c", 0.408, 0.25, 0.5459], ["H", "8d", 0.0291, 0.0666, 0.3616], ["H", "8d", 0.0714, 0.0261, 0.8487]], "relaxed_in": "r²SCAN+rVV10", "starting_structure": "a calculated one from the Materials Project"}, "values": {"stable_charges": null, "transition_levels": null, "formation_energy_with_fermi_level_at_valence_band_top_eV": null, "formation_energy_with_fermi_level_in_mid_gap_eV": null}, "ground_state": {"method": "r²SCAN+rVV10", "program": "our DFT code", "energy_above_hull_meV_per_atom": 0, "magnetic_order": "none"}, "notes_on_the_results": {"notes": ["The band edges are HSE06's, by our DFT code, 7.4 eV apart. Aligned by the mean electrostatic potential, HSE06's valence-band top lies 0.70 eV below r²SCAN+rVV10's, and its conduction-band bottom 0.40 eV above r²SCAN+rVV10's, whose gap is 6.28 eV with the supercell's settings. Unless it is said below, a deep level stays put while those edges move, so its depth changes by that edge's shift.", "The defect's levels aren't settled, since at a charge of +2 and −2 the whole cell rearranged. Started from the same rearrangement, the perfect supercell gains nothing that matters in PBEsol, so the rearrangement is the defect's own, and reaches too far for this cell.", "The study goes on without counting those runs of the defect, so none of the numbers below is settled. That leaves no calculated state at a charge of +2 and −2, though one there may be stable. It may lie far lower, so any formation energy below may be far too high, and any charge beyond those that were calculated is a guess. As the Fermi level rises through the gap, the defect's charge goes from +1 to 0, then −1. (+1/0) lies 1.11 eV above the valence-band top and 6.27 eV below the conduction-band bottom. (0/−1) lies 7.03 eV above the valence-band top and 0.35 eV below the conduction-band bottom.", "At a charge of 0, it has 3 H at 1.41 Å, where N had 3 H at 1.02 Å, and 2 H atoms have moved 0.6 to 0.7 Å off their sites. At a charge of −1, with one unpaired electron and 80% of the atoms' spin on one P and two H, it has 3 H at 1.43 to 1.52 Å, where N had 3 H at 1.02 Å, and lies 0.4 Å off the site, and 2 H atoms have moved 0.9 Å away from the defect's site. At a charge of +1, with one unpaired electron and 56% of the atoms' spin on one P, it has 3 H at 1.40 Å, where N had 3 H at 1.02 Å, and lies 0.5 Å off the site, and one Li atom has moved 1.3 Å away from the defect's site.", "Formation energy, not settled: 0.72 eV with the Fermi level in mid-gap (−0.40 eV at the valence-band top and 0.37 eV at the conduction-band bottom), with chemical potentials, counted from the elements at 0 K, of −0.37 eV for P and −1.61 eV for N, in equilibrium with solid BN from the Materials Project, solid LiH from the Materials Project, solid Li₃P from the Materials Project and solid LiBH₄ from the Materials Project. By these energies the crystal can't form from H₂ and N₂ at 1000 K and 1 bar (−0.71 eV for H and −1.03 eV for N), so the growth that needs the least of those gases is taken, whether or not it is the best. Where the energy is below zero, the defect would form until it had moved the Fermi level.", "At a charge of +1 the defect can capture an electron from the conduction-band bottom, which frees 6.27 eV. Its luminescence isn't settled, since its levels aren't, so these numbers are only for information. The atoms then move, by 5.3 amu^½ Å in mass-weighted distance, and give 2.00 eV to phonons, so the emission peaks at 4.27 eV. Of that relaxation, 0.42 eV is the correction for the cell's size, mostly for the ions' polarisation beyond it. The motion and its forces are only those within the cell. By the forces that set off that motion, the phonons' mean energy is 83 meV, and so the Huang–Rhys factor is 24. That makes the band 0.96 eV wide at half its height in the cold, and 1.00 eV at 300 K. The two states' parabolas cross 2.3 eV up, which is the classical barrier to capture without light. Any error in HSE06's gap passes into these energies.", "At a charge of +2 and −2 at least one starting structure didn't settle, or rearranged the whole cell, and is left out.", "These further numbers aren't settled. States at a charge of +2 and −2 aren't counted, since the whole cell rearranged. If they are counted, then by r²SCAN+rVV10's own states, at +2, +1, 0, −1 and −2, (+2/0) lies 1.88 eV above the valence-band top, and (0/−2) lies 0.94 eV below the conduction-band bottom."]}, "run_times": {"this_property": ["Our DFT code, r²SCAN single point (40 atoms, 24 k-points): 7 s on 4 vCPUs (Intel Xeon 6975P-C).", "Our DFT code, r²SCAN single point (40 atoms, 112 k-points): 5 s on 16 vCPUs (AMD EPYC).", "Our DFT code, r²SCAN single point with band energies, 3 runs (40 atoms): from 12 s (64 k-points, bands at 4 k-points) to 17 s (24 k-points, bands at 78 k-points) on 4 vCPUs, summing to 42 s.", "Our DFT code, HSE06 single point (40 atoms, 18 k-points): 31 s on 16 vCPUs (AMD EPYC).", "Our DFT code, r²SCAN DFPT Γ-point phonons, permittivity and Born charges with their ground state (40 atoms, 24 k-points, further k-points of its own for the field's response): 2.1 min on 4 vCPUs (Intel Xeon Platinum 8488C).", "pydefect, finite-size charge corrections, 18 runs: 2 to 4 s each on 4 vCPUs (AMD EPYC), summing to 55 s.", "Its runs, timed or not, include those on the perfect crystal, and any on an element, but not those behind its hull of competing phases."]}}